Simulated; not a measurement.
{"formula": "Zn0.5Mg0.5GeO3", "space_group": "R-3", "property": "random alloy", "of": {"alloy": "Zn1-xMgxGeO3", "x": 0.5}, "method": {"name": "r²SCAN on a special quasirandom cell of 120 atoms, at 0 K and without the entropy of mixing; the gap is HSE06's without spin–orbit coupling, self-consistent on one k-point, plus what a dense mesh adds in the end members, and with degenerate band edges averaged", "program": "The DFT code, and icet 4.0 for the arrangement", "known_error": "In our tests on crystals other than halides to which it gave 4 to 6 eV, HSE06 missed 14 measured band gaps by 0.4 eV on average, nearly always too narrow, and 28 edges of absorption by as much, either way; in 15 alloys, mostly of tetrahedral semiconductors, its bowing was 0.2 eV off on average."}, "notes": ["The distances are means over each shared site's 6 nearest atoms.", "The formation energy is relative to hcp Mg, hcp Zn, diamond Ge and O₂ molecules.", "Coordinates of k are in the reciprocal axes of the conventional cell."], "values": {"band_gap_eV": 5.03, "band_gap_with_spin_orbit_eV": 5.03, "gap_type": "indirect", "valence_top_at": "near k = (0.3, −0.13, 0.26)", "conduction_bottom_at": "Γ", "least_direct_gap_eV": 5.28, "bowing_at_this_x_eV": 0.62, "end_members_gaps_in_this_structure_eV": {"ZnGeO3": 4.42, "MgGeO3": 5.94}, "mixing_energy_meV_per_atom": -0.9, "interaction_parameter_eV_per_shared_site": -0.017, "formation_energy_eV_per_atom": -2.05, "density_g_per_cm3": 5.62, "volume_Å3_per_atom": 9.78, "volume_above_vegards_law_percent": 0.0, "mean_nearest_neighbour_distances_Å": {"Zn–O": 2.14, "Mg–O": 2.1}}, "structure": {"cell": {"a": 4.954, "c": 13.811}, "sites": [[{"Zn": 0.5, "Mg": 0.5}, "6c", 0, 0, 0.1372], ["Ge", "6c", 0, 0, 0.345], ["O", "18f", 0.0163, 0.3763, 0.9232]], "relaxed_in": "r²SCAN", "starting_structure": "one between the relaxed ZnGeO3 and MgGeO3, both begun in the structure of ZnGeO3, which is a calculated one from the Materials Project"}, "ground_state": {"method": "r²SCAN", "program": "dft", "energy_above_hull_meV_per_atom": 17}, "notes_on_the_results": {"notes": ["Among measured and predicted phases the hull is of MgZnGeO4 (P4_122) and GeO2 (P4_2/mnm), and lies 18 meV per atom below the end members in this structure, from which the mixing energy is taken.", "The structure is the supercell's average, in ZnGeO3's symmetry, and the atoms lie up to 0.08 Å from its sites. A learned potential took the relaxation's first steps, and DFT finished it."]}, "run_times": {"this_property": ["r²SCAN single point, 2 runs (10 atoms): 12 s (98 k-points, spin-polarised) and 21 s (432 k-points) on 4 vCPUs (AMD EPYC).", "r²SCAN relaxation (10 atoms, 98 k-points, 6 steps): 7 s on 4 vCPUs (Intel Xeon 6975P-C).", "r²SCAN single point with band energies, 3 runs (10 atoms, 98 k-points): from 5 s (bands at 22 k-points) to 12 s (bands at 139 k-points) on 4 vCPUs (AMD EPYC), summing to 23 s.", "The learned potential PET-MAD, first guess at the structure, which DFT may not use (10 atoms): 19 s on 4 vCPUs (AMD EPYC).", "r²SCAN single point, 4 runs (10 atoms): from 5 s (96 k-points) to 6 s (432 k-points) on 4 vCPUs (AMD EPYC), summing to 22 s.", "r²SCAN relaxation (10 atoms, 100 k-points, 4 steps): 6 s on 4 vCPUs (AMD EPYC).", "r²SCAN relaxation (120 atoms, 2×2×2 k-mesh, 4 steps): 55 s on 16 vCPUs (AMD EPYC).", "r²SCAN single point with band energies, 4 runs (10 atoms): from 3 s (12 k-points, bands at 4 k-points) to 11 s (100 k-points, bands at 139 k-points) on 4 vCPUs (AMD EPYC), summing to 22 s.", "r²SCAN single point with band energies (120 atoms, 1 k-point, bands at 10 k-points): 38 s on 16 vCPUs (AMD EPYC).", "The learned potential PET-MAD, relaxations of the shaken end members, with the choice of their supercell (120 atoms): 38 s on 4 vCPUs (Intel Xeon).", "HSE06 single point with band energies, 4 runs (10 atoms, bands at 4 k-points): from 12 s to 16 s (both of those: 4×4×4 k-mesh) on 16 vCPUs (AMD EPYC), summing to 55 s.", "icet and the learned potential PET-MAD, search for a special quasirandom structure, and its relaxation to start DFT from (120 atoms): 34 s on 4 vCPUs (Intel Xeon).", "r²SCAN+SOC single point with band energies, 2 runs (10 atoms, 12 k-points, bands at 4 k-points): 6 s each on 4 vCPUs (AMD EPYC).", "HSE06 single point with unfolded bands (120 atoms, 1 k-point, bands at 4 k-points): 26 min on 16 vCPUs (AMD EPYC).", "Together these used 7.8 vCPU-hours.", "Its runs, timed or not, include those on its pure end members."]}}